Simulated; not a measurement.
{"formula": "K4BiIn3O8", "space_group": "R-3m", "property": "Bader charges", "method": {"name": "r²SCAN, with Bader's analysis of the density", "program": "our DFT code", "known_error": "In our tests on over 100 crystals, our DFT code's and VASP's mean charges of an element differed by 0.01 e in the median, and by about 0.3 e at most, in perchlorates, where our DFT code's match a calculation with all the electrons."}, "notes": ["A Bader charge is not an oxidation state: in a salt it's usually smaller, and in an alloy it also counts how the atoms share the space.", "Our own script averages the atoms' charges, and gives any maximum of the density on a bond between two like atoms of a non-metal or metalloid to those atoms.", "The values leave out spin–orbit coupling.", "The remaining notes are on the crystal's structure and ground state.", "The gap of an oxide of Zn, Cd, In or tetravalent Sn in r²SCAN is often half the real one."], "values": {"mean_charges_e": {"K": 0.82, "Bi": 1.82, "In": 1.86, "O": -1.34}, "mean_basin_volumes_Å3": {"K": 17.8, "Bi": 17.7, "In": 12.6, "O": 14.7}}, "structure": {"cell": {"a": 6.778, "c": 18.389}, "sites": [["K", "3a", 0, 0, 0], ["K", "9e", 0.5, 0, 0], ["Bi", "3b", 0, 0, 0.5], ["In", "9d", 0.5, 0, 0.5], ["O", "6c", 0, 0, 0.2287], ["O", "18h", 0.158, 0.842, 0.1035]], "relaxed_in": "r²SCAN", "starting_structure": "a calculated one from the Alexandria database"}, "ground_state": {"method": "r²SCAN", "program": "our DFT code", "energy_above_hull_meV_per_atom": 48, "magnetic_order": "none"}, "run_times": {"this_property": ["Our DFT code, r²SCAN single point with Bader charges (16 atoms, 196 k-points): 26 s on 4 vCPUs (Intel Xeon)."]}}